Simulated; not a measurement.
{"formula": "NiAl", "space_group": "Pm-3m", "property": "the elastic constants, and the bulk, shear and Young's moduli", "method": {"name": "small strains, starting from the crystal as relaxed in vdW-DF3-opt2", "program": "VASP 6.6.1", "run_in": "vdW-DF3-opt2", "as_run": ["VASP strained the relaxed crystal, in vdW-DF3-opt2."], "in_general": "The cell is strained slightly along each independent direction, its atoms are relaxed, and the elastic constants are read from the stresses, in the ground state's own method and magnetic order. The moduli are Hill's means for a dense polycrystal at 0 K. They say how a perfect crystal gives at first, and nothing of when it yields or breaks. Our DFT code, VASP or ABINIT gives the forces and stresses, and our own scripts fit the constants to them. Outside our DFT code they also relax the atoms, and they correct VASP's stress for its cutoff."}, "notes": ["VASP strained the relaxed crystal, in vdW-DF3-opt2."], "caution": "Some of these results are doubtful; see the notes after them.", "structure": {"cell": {"a": 2.876}, "sites": [["Ni", "1a", 0, 0, 0], ["Al", "1b", 0.5, 0.5, 0.5]], "relaxed_in": "vdW-DF3-opt2", "starting_structure": "a measured one from the Crystallography Open Database"}, "values": {"bulk_modulus_in_GPa": 167, "shear_modulus_in_GPa": 74, "Young's_modulus_in_GPa": 194}, "notes_on_the_results": {"notes": ["Elastic constants in GPa (atoms relaxed under strains of about 2%): C₁₁ = 216, C₁₂ = 142, C₄₄ = 118.", "A polycrystal, by Hill's mean: bulk modulus 167 GPa, shear modulus 74.2 GPa, Young's modulus 194 GPa, Poisson's ratio 0.31. The crystal is so anisotropic that the mean is only a rough guide, since Reuss's and Voigt's bounds put the shear modulus between 62.8 and 85.5 GPa."]}, "run_times": {"this_calculation": ["The learned potential PET-OMat, finite-difference Hessian to precondition DFT's relaxation, 2 runs (2 atoms): 1 s each on 4 vCPUs (Intel Xeon).", "VASP, vdW-DF3-opt2 relaxation in a fixed cell for the elastic constants, 2 runs (2 atoms, 28×28×28 k-mesh, 1 step): 1.8 to 3.2 min each on 16 vCPUs (AMD EPYC).", "Together these used 79 vCPU-minutes."]}}